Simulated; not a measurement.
{"subject": "Diffusion of the Ta interstitial along the (10-11) twin boundary of TaN (WC type)", "series": ["Interstitials diffusing along the (10-11) twin boundary of TaN (WC type), in which the moving element changes", "Diffusion of the Ta interstitial along grain boundaries of TaN (WC type), in which the boundary changes"], "method": "Plane-wave PAW r²SCAN, at a cutoff of 510 eV, with no spin–orbit coupling, zero-point energy, tunnelling or entropy. The periodic cell has 256 sites and one defect, 9.7 Å from its images. Its size is fixed, as are the atoms at its second boundary, 15.5 Å away. The perfect crystal's cell has 128 sites, and meshes that are about as dense. The perfect crystal's lowest form was also relaxed in r²SCAN in a cell of 432 sites. That changes its lowest energy by -1.09 eV in r²SCAN, and the segregation energies count from there. PBEsol and RPBE take r²SCAN's change. The perfect crystal's barriers are still the smaller cell's. A learned potential proposed the defect's forms and the hops between them, some of several atoms at once, within about 4.5 Å of the boundary. An optimiser of ours then relaxed on r²SCAN's forces the forms that might be lowest, and the forms and saddles of the lowest routes, aiming at 0.03 eV/Å, on 4 k-points and with a Gaussian smearing of 0.25 eV. Those runs had no spin. Hops in which atoms pass from site to site in a ring round the cell were left out. Each relaxed hop was traced from end to end, in steps that move no atom by more than about 1 Å, so a short one may have no points but its ends and its top. No frequencies were calculated. Each energy is a single point on 21 k-points, with a search for lower electronic states, extrapolated from a smearing of 0.15 eV. There the program solves a few k-points and interpolates to the rest, and the search's trials take a coarser mesh. The other methods are such single points on r²SCAN's deciding structures, on 21 k-points, scaled to their own volume of TaN: PBEsol (480 eV, lengths × 0.9954) and RPBE (480 eV, lengths × 1.0098). Lengths, charges and moments are r²SCAN's. A route is a chain of hops that carries the defect on without end, at least partly along the named direction, and its migration barrier is its highest point over that defect's lowest form. Of the host's atoms only Ta was sent from site to site, so forms and routes with antisites weren't sought, though any that turned up count. They could raise or lower the barrier. The clean boundary has the crystal's composition, and a strongly bound defect may mean that a real one doesn't. Each migration barrier counts from the lowest state in its own cell, so where the boundary binds the mover it can have a higher one than the crystal and still carry more.", "known_errors": "In random cases without a gap, a second search, twice as hard and on another potential, changed the easiest direction's value by 0.03 eV on average (2% of the mean value), and by over 0.1 eV in 4 of 32, and the other direction's by 0.02 eV on average (1% of the mean value), and by over 0.1 eV in 3 of 32. In tests, mostly of metals' grain boundaries, a new search in a cell of about twice the area changed the easiest direction's value by 0.15 eV on average (8% of the mean value), and by over 0.1 eV in 7 of 12, and the other direction's by 0.13 eV on average (6% of the mean value), and by over 0.1 eV in 3 of 11. One ordered boundary or interface at 0 K isn't a real one, which is more disordered and has many routes. ", "lab_check": "Too few measurements could be compared to pass or fail our migration barriers in conducting compounds. The mean error of r²SCAN was 1.56 eV for 3 loosely measured activation energies of guests in films of TiN (205% of their size, with all of ours too high). Such measurements disagree widely, and a film may have open gaps between its grains.", "clean_boundary": {"method": "r²SCAN", "crystal": "WC type", "disorientation_deg": 82.79, "energy_J_m2": 1.628, "excess_volume_A": 0.28, "work_of_separation_J_m2": 4.86, "roomiest_hole_radius_A": 2.07, "roomiest_hole_radius_in_the_bulk_A": 1.84, "repeat_in_coincidence_cells": 1, "found_by": "A search of 859 trials on interatomic potentials, ranked by the learned PET-MAD, varied the grains' slide, the boundary's number of atoms and its repeat, at the crystal's composition. r²SCAN relaxed the lowest candidates, and this is the lowest of those that ended soundly, or the simplest that ties with it."}, "in_the_perfect_crystal": [{"defect": "the Ta interstitial", "searched": {"PET-MAD": {"starts": 58, "forms": 9, "paths": 821}, "r²SCAN": {"forms": 8, "paths": 4, "further_tops_looked_at": 8}}, "forms": [{"form": "A", "Ta_atom_farthest_off_a_site": {"neighbours_A": {"N": [2.0, 2.0, 2.03], "Ta": [2.44, 2.56]}, "next_atom_beyond_those_A": 3.23, "Voronoi_volume_A3": 12.4, "from_the_nearest_Ta_site_A": 1.28, "Bader_charge_e": 1.31}, "host_atoms_well_off_their_sites": 2, "over_the_lowest_form_eV": {"r²SCAN": 0.0}}, {"form": "B", "Ta_atom_farthest_off_a_site": {"neighbours_A": {"N": [2.0, 2.02, 2.02], "Ta": [2.41, 2.41]}, "next_atom_beyond_those_A": 3.28, "Voronoi_volume_A3": 12.0, "from_the_nearest_Ta_site_A": 1.44, "Bader_charge_e": 1.35}, "host_atoms_well_off_their_sites": 3, "over_the_lowest_form_eV": {"r²SCAN": 0.21}}, {"form": "C", "Ta_atom_farthest_off_a_site": {"neighbours_A": {"N": [1.99, 1.99, 2.06], "Ta": [2.37, 2.37]}, "next_atom_beyond_those_A": 3.27, "Voronoi_volume_A3": 11.8, "from_the_nearest_Ta_site_A": 1.44, "Bader_charge_e": 1.33}, "host_atoms_well_off_their_sites": 3, "over_the_lowest_form_eV": {"r²SCAN": 0.39}}, {"form": "D", "Ta_atom_farthest_off_a_site": {"neighbours_A": {"N": [1.9, 2.08, 2.11], "Ta": [2.29, 2.3]}, "next_atom_beyond_those_A": 2.98, "Voronoi_volume_A3": 11.5, "from_the_nearest_Ta_site_A": 1.16, "Bader_charge_e": 1.11}, "host_atoms_well_off_their_sites": 2, "over_the_lowest_form_eV": {"r²SCAN": 0.95}}, {"form": "E", "Ta_atom_farthest_off_a_site": {"neighbours_A": {"N": [2.06, 2.28, 2.31], "Ta": [2.35, 2.37, 2.39, 2.42]}, "next_atom_beyond_those_A": 2.91, "Voronoi_volume_A3": 11.6, "from_the_nearest_Ta_site_A": 1.9, "Bader_charge_e": 0.15}, "host_atoms_well_off_their_sites": 2, "over_the_lowest_form_eV": {"r²SCAN": 1.35}}, {"form": "F", "Ta_atom_farthest_off_a_site": {"neighbours_A": {"N": [1.81, 2.15, 2.17], "Ta": [2.36, 2.36, 2.38, 2.38]}, "next_atom_beyond_those_A": 2.72, "Voronoi_volume_A3": 10.1, "from_the_nearest_Ta_site_A": 2.05, "Bader_charge_e": 0.37}, "host_atoms_well_off_their_sites": 1, "over_the_lowest_form_eV": {"r²SCAN": 1.7}}, {"form": "G", "Ta_atom_farthest_off_a_site": {"neighbours_A": {"N": [1.78, 2.14, 2.14], "Ta": [2.36, 2.36, 2.39, 2.39]}, "next_atom_beyond_those_A": 2.68, "Voronoi_volume_A3": 9.8, "from_the_nearest_Ta_site_A": 2.01, "Bader_charge_e": 0.4}, "host_atoms_well_off_their_sites": 1, "over_the_lowest_form_eV": {"r²SCAN": 1.92}}, {"form": "H", "Ta_atom_farthest_off_a_site": {"neighbours_A": {"N": [1.85, 2.07], "Ta": [2.23, 2.23]}, "next_atom_beyond_those_A": 2.54, "Voronoi_volume_A3": 11.0, "from_the_nearest_Ta_site_A": 1.5, "Bader_charge_e": 0.89}, "host_atoms_well_off_their_sites": 1, "over_the_lowest_form_eV": {"r²SCAN": 3.4}}], "main_hops": [{"hop": 1, "between_forms": ["A", "A"], "atoms_that_move_A": [["Ta", 1.04], ["Ta", 1.03]], "Ta_at_the_top": {"neighbours_A": {"N": [2.04, 2.1]}, "next_atom_beyond_those_A": 2.33, "Voronoi_volume_A3": 11.8, "Bader_charge_e": 0.96}, "top_over_its_two_ends_eV": {"r²SCAN": [0.29, 0.29]}, "top_over_the_lowest_form_eV": {"r²SCAN": 0.29}}], "lowest_route_in_any_direction": {"hops_in_a_repeat": 2, "repeat_A": 5.77, "highest_hop": 1, "migration_barrier_eV": {"r²SCAN": 0.29, "PBEsol": 0.21, "RPBE": 0.29}}}], "at_the_boundary": [{"defect": "the Ta interstitial", "searched": {"PET-MAD": {"starts": 110, "forms": 36, "paths": 1281}, "r²SCAN": {"forms": 9, "paths": 8, "further_tops_looked_at": 14}}, "forms": [{"form": "A", "Ta_atom_farthest_off_a_site": {"height_A": 0.9, "neighbours_A": {"N": [2.25, 2.28, 2.36], "Ta": [2.42, 2.42, 2.43, 2.46]}, "next_atom_beyond_those_A": 2.87, "Voronoi_volume_A3": 12.7, "from_the_nearest_Ta_site_A": 2.04, "Bader_charge_e": 0.13}, "host_atoms_well_off_their_sites": 2, "over_the_lowest_form_eV": {"r²SCAN": 0.0}}, {"form": "B", "Ta_atom_farthest_off_a_site": {"height_A": 1.9, "neighbours_A": {"N": [2.01, 2.01, 2.01], "Ta": [2.47, 2.48]}, "next_atom_beyond_those_A": 3.14, "Voronoi_volume_A3": 12.4, "from_the_nearest_Ta_site_A": 1.35, "Bader_charge_e": 1.35}, "host_atoms_well_off_their_sites": 3, "over_the_lowest_form_eV": {"r²SCAN": 0.25}}, {"form": "C", "Ta_atom_farthest_off_a_site": {"height_A": 0.91, "neighbours_A": {"N": [2.13, 2.25, 2.32], "Ta": [2.4, 2.41, 2.46, 2.49]}, "next_atom_beyond_those_A": 2.87, "Voronoi_volume_A3": 12.0, "from_the_nearest_Ta_site_A": 2.06, "Bader_charge_e": 0.2}, "host_atoms_well_off_their_sites": 2, "over_the_lowest_form_eV": {"r²SCAN": 0.45}}, {"form": "D", "Ta_atom_farthest_off_a_site": {"height_A": 0.33, "neighbours_A": {"N": [1.97, 1.98, 2.07], "Ta": [2.33, 2.55, 2.56]}, "next_atom_beyond_those_A": 3.05, "Voronoi_volume_A3": 12.1, "from_the_nearest_Ta_site_A": 1.25, "Bader_charge_e": 1.05}, "host_atoms_well_off_their_sites": 2, "over_the_lowest_form_eV": {"r²SCAN": 0.61}}, {"form": "E", "Ta_atom_farthest_off_a_site": {"height_A": 1.22, "neighbours_A": {"N": [1.91, 1.99, 2.03]}, "next_atom_beyond_those_A": 2.6, "Voronoi_volume_A3": 11.5, "from_the_nearest_Ta_site_A": 1.86, "Bader_charge_e": 0.98}, "host_atoms_well_off_their_sites": 4, "over_the_lowest_form_eV": {"r²SCAN": 0.68}}, {"form": "F", "Ta_atom_farthest_off_a_site": {"height_A": 0.98, "neighbours_A": {"N": [2.09, 2.27, 2.39], "Ta": [2.44, 2.45, 2.49, 2.49]}, "next_atom_beyond_those_A": 2.95, "Voronoi_volume_A3": 12.8, "from_the_nearest_Ta_site_A": 1.91, "Bader_charge_e": 0.21}, "host_atoms_well_off_their_sites": 2, "over_the_lowest_form_eV": {"r²SCAN": 1.19}}, {"form": "G", "Ta_atom_farthest_off_a_site": {"height_A": 1.19, "neighbours_A": {"N": [1.91, 2.0, 2.01]}, "next_atom_beyond_those_A": 2.63, "Voronoi_volume_A3": 11.6, "from_the_nearest_Ta_site_A": 1.9, "Bader_charge_e": 1.08}, "host_atoms_well_off_their_sites": 3, "over_the_lowest_form_eV": {"r²SCAN": 1.26}}, {"form": "H", "Ta_atom_farthest_off_a_site": {"height_A": 1.26, "neighbours_A": {"N": [1.9, 1.96, 2.11]}, "next_atom_beyond_those_A": 2.52, "Voronoi_volume_A3": 11.3, "from_the_nearest_Ta_site_A": 1.69, "Bader_charge_e": 0.99}, "host_atoms_well_off_their_sites": 2, "over_the_lowest_form_eV": {"r²SCAN": 1.57}}], "main_hops": [{"hop": 1, "between_forms": ["D", "D"], "atoms_that_move_A": [["Ta", 0.48]], "Ta_at_the_top": {"height_A": 1.85, "neighbours_A": {"N": [1.96, 2.03, 2.03], "Ta": [2.37, 2.37]}, "next_atom_beyond_those_A": 3.06, "Voronoi_volume_A3": 11.9, "Bader_charge_e": 1.14}, "top_over_its_two_ends_eV": {"r²SCAN": [0.06, 0.06]}, "top_over_the_lowest_form_eV": {"r²SCAN": 0.68}}, {"hop": 2, "between_forms": ["G", "D"], "atoms_that_move_A": [["Ta", 1.43], ["Ta", 0.96]], "Ta_at_the_top": {"height_A": 1.34, "neighbours_A": {"N": [1.95, 1.95]}, "next_atom_beyond_those_A": 2.3, "Voronoi_volume_A3": 11.6, "Bader_charge_e": 0.99}, "top_over_its_two_ends_eV": {"r²SCAN": [0.75, 1.4]}, "top_over_the_lowest_form_eV": {"r²SCAN": 2.01}}, {"hop": 3, "between_forms": ["C", "D"], "atoms_that_move_A": [["N", 1.35], ["Ta", 1.23], ["Ta", 1.04]], "N_at_the_top": {"height_A": 0.13, "neighbours_A": {"Ta": [1.98, 2.09, 2.19, 2.22], "N": [2.36]}, "next_atom_beyond_those_A": 2.55, "Voronoi_volume_A3": 10.4, "Bader_charge_e": -1.59}, "top_over_its_two_ends_eV": {"r²SCAN": [1.74, 1.57]}, "top_over_the_lowest_form_eV": {"r²SCAN": 2.18}}, {"hop": 4, "between_forms": ["C", "G"], "atoms_that_move_A": [["N", 1.85], ["Ta", 0.99], ["Ta", 0.95], ["Ta", 0.81]], "N_at_the_top": {"height_A": 0.83, "neighbours_A": {"Ta": [1.99, 2.03, 2.1, 2.2, 2.3]}, "next_atom_beyond_those_A": 2.57, "Voronoi_volume_A3": 10.6, "Bader_charge_e": -1.65}, "top_over_its_two_ends_eV": {"r²SCAN": [1.85, 1.04]}, "top_over_the_lowest_form_eV": {"r²SCAN": 2.3}}], "lowest_route_along_[1-210]": {"hops_in_a_repeat": 3, "repeat_A": {"[1-210]": 2.94, "[10-1-2]": 0.0}, "highest_hop": 2, "migration_barrier_eV": {"r²SCAN": 2.01, "PBEsol": 2.04, "RPBE": 1.82}}, "lowest_route_along_[10-1-2]": {"hops_in_a_repeat": 3, "repeat_A": {"[1-210]": 1.47, "[10-1-2]": 3.84}, "highest_hop": 4, "migration_barrier_eV": {"r²SCAN": 2.3, "PBEsol": 2.29, "RPBE": 2.15}}}], "result": {"in the perfect crystal": {"migration_barrier_eV": {"r²SCAN": 0.29, "PBEsol": 0.21, "RPBE": 0.29}}, "along [1-210]": {"migration_barrier_eV": {"r²SCAN": 2.01, "PBEsol": 2.04, "RPBE": 1.82}}, "along [10-1-2]": {"migration_barrier_eV": {"r²SCAN": 2.3, "PBEsol": 2.29, "RPBE": 2.15}}, "segregation_energy_eV_negative_if_bound": {"r²SCAN": -3.62, "PBEsol": -3.71, "RPBE": -3.05}, "easiest_top_over_the_lowest_state_in_the_perfect_crystal_eV": {"r²SCAN": -1.6, "PBEsol": -1.67, "RPBE": -1.23}, "easiest_direction_less_the_perfect_crystal_eV": {"r²SCAN": 1.72, "PBEsol": 1.83, "RPBE": 1.52}, "agreement": "The methods agree on the sign. In r²SCAN, PBEsol and RPBE the migration barrier is higher along the boundary. They span 0.31 eV, or 17% of the largest.", "with_the_segregation_energy_counted": {"about": "That difference plus the segregation energy is the change in the activation energy of the flux that this defect carries, while it's dilute and in equilibrium with the perfect crystal. A strongly bound one soon fills its sites, and then gains less. Another defect may carry more.", "easiest_direction_less_the_perfect_crystal_eV": {"r²SCAN": -1.9, "PBEsol": -1.88, "RPBE": -1.53}, "agreement": "The methods agree on the sign. In r²SCAN, PBEsol and RPBE that flux has a lower activation energy along the boundary. They span 0.37 eV, or 19% of the largest."}, "log10_rates": {"about": "The common logarithm of (kT/h) exp(−E/kT), per second, with that migration barrier as E. The prefactor is assumed, and entropies and correlation are left out, so it may be off by a few powers of ten. It's for a defect that is already there.", "at_100_C": {"easiest direction": {"r²SCAN": -14.3, "PBEsol": -14.7, "RPBE": -11.7, "spread": 3.0}, "perfect crystal": {"r²SCAN": 9.0, "PBEsol": 10.1, "RPBE": 9.0, "spread": 1.1}}, "at_400_C": {"easiest direction": {"r²SCAN": -1.9, "PBEsol": -2.1, "RPBE": -0.5, "spread": 1.6}, "perfect crystal": {"r²SCAN": 11.0, "PBEsol": 11.6, "RPBE": 11.0, "spread": 0.6}}}}, "structures": {"of": "the Ta interstitial, at the boundary, relaxed in r²SCAN", "cell_A": [[5.873, 7.6913, 0.0], [-5.873, 7.6913, 0.0], [0.0, 0.0, 31.0727]], "boundary_at_z_A": 15.54, "symbols": "N N N N N N N N N N N N N N N N Ta Ta Ta Ta Ta Ta Ta Ta Ta Ta Ta Ta Ta Ta Ta Ta N N N N N N N N N N N N N N N N N N N N N N N N N N N N N N N N N N N N N N N N N N N N N N N N N N N N N N N N N N N N N N N N N N N N N N N N N N N N N N N N N N N N N N N N N N N N N N N N N N N N N N N N N N N N N N N N Ta Ta Ta Ta Ta Ta Ta Ta Ta Ta Ta Ta Ta Ta Ta Ta Ta Ta Ta Ta Ta Ta Ta Ta Ta Ta Ta Ta Ta Ta Ta Ta Ta Ta Ta Ta Ta Ta Ta Ta Ta Ta Ta Ta Ta Ta Ta Ta Ta Ta Ta Ta Ta Ta Ta Ta Ta Ta Ta Ta Ta Ta Ta Ta Ta Ta Ta Ta Ta Ta Ta Ta Ta Ta Ta Ta Ta Ta Ta Ta Ta Ta Ta Ta Ta Ta Ta Ta Ta Ta Ta Ta Ta Ta Ta Ta Ta Ta Ta Ta Ta Ta Ta Ta Ta Ta Ta Ta Ta Ta Ta Ta Ta", "lowest_form_A": [[-0.73, 3.06, 1.44], [2.2, 0.39, 30.19], [-2.2, 6.9, 1.44], [0.73, 4.24, 30.19], [-3.67, 10.75, 1.44], [-0.73, 8.08, 30.19], [0.73, 6.9, 1.44], [3.67, 4.24, 30.19], [-0.73, 10.75, 1.44], [2.2, 8.08, 30.19], [-2.2, 14.59, 1.44], [0.73, 11.93, 30.19], [2.2, 10.75, 1.44], [5.14, 8.08, 30.19], [0.73, 14.59, 1.44], [3.67, 11.93, 30.19], [2.2, 0.92, 1.12], [-0.73, 2.7, 30.06], [0.73, 4.76, 1.12], [-2.2, 6.55, 30.06], [-0.73, 8.61, 1.12], [-3.67, 10.39, 30.06], [3.67, 4.76, 1.12], [0.73, 6.55, 30.06], [2.2, 8.61, 1.12], [-0.73, 10.39, 30.06], [0.73, 12.45, 1.12], [-2.2, 14.24, 30.06], [5.14, 8.61, 1.12], [2.2, 10.39, 30.06], [3.67, 12.45, 1.12], [0.73, 14.24, 30.06], [2.2, 0.95, 3.35], [0.74, 2.64, 5.24], [0.74, 0.48, 7.14], [-0.72, 2.16, 9.03], [2.21, -0.01, 10.94], [0.74, 1.69, 12.86], [-0.73, 3.47, 14.64], [2.19, 0.6, 17.09], [-0.75, 2.89, 18.95], [0.72, 1.19, 20.86], [0.72, 3.36, 22.75], [2.2, 1.68, 24.64], [-0.74, 3.84, 26.54], [0.73, 2.16, 28.46], [0.74, 4.8, 3.35], [-0.73, 6.48, 5.24], [-0.73, 4.32, 7.14], [-2.19, 6.0, 9.04], [0.74, 3.85, 10.93], [-0.73, 5.53, 12.87], [-2.19, 7.27, 14.64], [0.77, 4.61, 17.0], [-2.19, 6.73, 18.94], [-0.74, 5.05, 20.84], [-0.74, 7.21, 22.74], [0.73, 5.52, 24.64], [-2.21, 7.68, 26.54], [-0.74, 6.0, 28.46], [-0.73, 8.64, 3.35], [-2.2, 10.33, 5.24], [-2.2, 8.17, 7.14], [-3.66, 9.85, 9.03], [-0.72, 7.68, 10.94], [-2.19, 9.35, 12.84], [-3.66, 11.15, 14.66], [-0.74, 8.49, 16.98], [-3.72, 10.53, 18.96], [-2.21, 8.88, 20.83], [-2.21, 11.05, 22.74], [-0.74, 9.37, 24.64], [-3.68, 11.53, 26.54], [-2.2, 9.85, 28.46], [3.67, 4.8, 3.35], [2.21, 6.48, 5.24], [2.21, 4.32, 7.14], [0.74, 6.01, 9.04], [3.68, 3.84, 10.92], [2.18, 5.55, 12.8], [0.76, 7.3, 14.64], [4.96, 5.56, 15.71], [0.72, 6.76, 18.94], [2.2, 5.04, 20.9], [2.19, 7.21, 22.75], [3.66, 5.52, 24.65], [0.73, 7.68, 26.54], [2.2, 6.0, 28.46], [2.2, 8.64, 3.35], [0.74, 10.33, 5.24], [0.74, 8.17, 7.14], [-0.72, 9.85, 9.03], [2.21, 7.7, 10.93], [0.75, 9.36, 12.85], [-0.73, 11.04, 14.55], [2.17, 8.54, 17.01], [-0.75, 10.59, 18.92], [0.72, 8.9, 20.83], [0.72, 11.05, 22.74], [2.19, 9.37, 24.64], [-0.74, 11.53, 26.54], [0.73, 9.85, 28.46], [0.74, 12.49, 3.35], [-0.73, 14.18, 5.24], [-0.73, 12.01, 7.13], [-2.19, 13.7, 9.03], [0.75, 11.53, 10.92], [-0.66, 13.25, 12.75], [-2.21, 15.1, 14.55], [0.79, 12.26, 17.19], [-2.21, 14.49, 19.02], [-0.75, 12.73, 20.84], [-0.74, 14.9, 22.75], [0.73, 13.22, 24.64], [-2.21, 15.38, 26.54], [-0.74, 13.7, 28.46], [5.14, 8.64, 3.35], [3.68, 10.33, 5.24], [3.68, 8.17, 7.13], [2.21, 9.85, 9.03], [5.16, 7.7, 10.92], [3.68, 9.41, 12.85], [2.19, 11.16, 14.64], [5.17, 8.52, 17.1], [2.19, 10.59, 18.96], [3.66, 8.9, 20.86], [3.66, 11.06, 22.75], [5.13, 9.37, 24.65], [2.2, 11.53, 26.54], [3.67, 9.85, 28.46], [3.67, 12.49, 3.35], [2.21, 14.18, 5.24], [2.21, 12.01, 7.14], [0.75, 13.7, 9.03], [3.68, 11.54, 10.94], [2.21, 13.22, 12.87], [0.75, 15.0, 14.63], [3.68, 12.32, 17.02], [0.72, 14.41, 18.96], [2.19, 12.74, 20.84], [2.2, 14.9, 22.74], [3.66, 13.22, 24.64], [0.73, 15.38, 26.54], [2.2, 13.7, 28.46], [0.74, 2.59, 3.01], [0.74, 0.43, 4.92], [-0.73, 2.12, 6.82], [0.74, 3.8, 8.72], [0.74, 1.64, 10.62], [-0.73, 3.34, 12.54], [2.22, 1.1, 14.43], [-0.77, 2.91, 16.67], [0.7, 1.2, 18.65], [0.71, 3.38, 20.54], [2.2, 1.72, 22.43], [0.73, 0.04, 24.32], [0.73, 2.2, 26.22], [2.2, 0.51, 28.12], [-0.73, 6.44, 3.01], [-0.73, 4.28, 4.92], [-2.2, 5.96, 6.82], [-0.73, 7.64, 8.72], [-0.72, 5.48, 10.62], [-2.19, 7.16, 12.54], [0.73, 4.99, 14.47], [-2.2, 6.75, 16.67], [-0.73, 5.09, 18.59], [-0.74, 7.25, 20.51], [0.72, 5.57, 22.43], [-0.74, 3.88, 24.33], [-0.74, 6.05, 26.22], [0.73, 4.36, 28.12], [-2.2, 10.28, 3.01], [-2.2, 8.12, 4.92], [-3.66, 9.81, 6.82], [-2.19, 11.49, 8.71], [-2.19, 9.32, 10.61], [-3.67, 11.0, 12.51], [-0.74, 8.82, 14.48], [-2.9, 12.5, 16.44], [-2.21, 8.93, 18.58], [-2.21, 11.08, 20.51], [-0.74, 9.41, 22.42], [-2.21, 7.73, 24.32], [-2.21, 9.89, 26.22], [-0.74, 8.2, 28.12], [2.2, 6.44, 3.01], [2.21, 4.28, 4.92], [0.74, 5.96, 6.82], [2.21, 7.65, 8.71], [2.21, 5.49, 10.61], [0.74, 7.18, 12.53], [3.72, 5.0, 14.15], [0.71, 6.79, 16.64], [2.14, 5.1, 18.74], [2.19, 7.27, 20.54], [3.66, 5.56, 22.44], [2.2, 3.88, 24.33], [2.2, 6.05, 26.22], [3.67, 4.36, 28.12], [0.74, 10.28, 3.01], [0.74, 8.12, 4.92], [-0.73, 9.81, 6.82], [0.75, 11.49, 8.71], [0.75, 9.32, 10.61], [-0.71, 10.98, 12.48], [2.2, 8.88, 14.47], [-0.69, 10.68, 16.61], [0.71, 8.96, 18.58], [0.72, 11.1, 20.52], [2.19, 9.42, 22.43], [0.73, 7.73, 24.32], [0.73, 9.89, 26.22], [2.2, 8.2, 28.12], [-0.73, 14.13, 3.01], [-0.73, 11.97, 4.92], [-2.2, 13.66, 6.82], [-0.72, 15.34, 8.71], [-0.72, 13.18, 10.6], [-2.19, 14.92, 12.49], [0.69, 12.67, 14.46], [-2.12, 14.79, 16.58], [-0.79, 12.8, 18.6], [-0.76, 14.94, 20.54], [0.72, 13.26, 22.42], [-0.74, 11.57, 24.32], [-0.74, 13.74, 26.22], [0.73, 12.05, 28.12], [3.67, 10.28, 3.01], [3.68, 8.12, 4.92], [2.21, 9.81, 6.82], [3.68, 11.5, 8.72], [3.68, 9.35, 10.61], [2.21, 11.03, 12.53], [5.18, 8.87, 14.46], [2.2, 10.64, 16.68], [3.65, 8.97, 18.64], [3.66, 11.1, 20.53], [5.13, 9.41, 22.43], [3.66, 7.73, 24.33], [3.66, 9.89, 26.22], [5.14, 8.2, 28.12], [2.2, 14.13, 3.01], [2.21, 11.97, 4.92], [0.74, 13.66, 6.82], [2.21, 15.34, 8.72], [2.22, 13.17, 10.62], [0.75, 14.87, 12.52], [3.66, 12.68, 14.5], [0.73, 14.38, 16.69], [2.21, 12.78, 18.62], [2.2, 14.93, 20.53], [3.66, 13.26, 22.42], [2.19, 11.58, 24.32], [2.2, 13.74, 26.22], [3.67, 12.05, 28.12], [2.0, 2.6, 16.65]], "top_of_the_easiest_route_A": [[-0.73, 3.06, 1.44], [2.2, 0.39, 30.19], [-2.2, 6.9, 1.44], [0.73, 4.24, 30.19], [-3.67, 10.75, 1.44], [-0.73, 8.08, 30.19], [0.73, 6.9, 1.44], [3.67, 4.24, 30.19], [-0.73, 10.75, 1.44], [2.2, 8.08, 30.19], [-2.2, 14.59, 1.44], [0.73, 11.93, 30.19], [2.2, 10.75, 1.44], [5.14, 8.08, 30.19], [0.73, 14.59, 1.44], [3.67, 11.93, 30.19], [2.2, 0.92, 1.12], [-0.73, 2.7, 30.06], [0.73, 4.76, 1.12], [-2.2, 6.55, 30.06], [-0.73, 8.61, 1.12], [-3.67, 10.39, 30.06], [3.67, 4.76, 1.12], [0.73, 6.55, 30.06], [2.2, 8.61, 1.12], [-0.73, 10.39, 30.06], [0.73, 12.45, 1.12], [-2.2, 14.24, 30.06], [5.14, 8.61, 1.12], [2.2, 10.39, 30.06], [3.67, 12.45, 1.12], [0.73, 14.24, 30.06], [2.21, 0.96, 3.36], [0.74, 2.65, 5.24], [0.75, 0.5, 7.14], [-0.72, 2.19, 9.04], [2.25, 0.0, 10.91], [1.1, 1.54, 12.66], [-0.88, 3.79, 14.76], [2.2, 0.72, 17.06], [-0.76, 2.84, 18.96], [0.72, 1.16, 20.85], [0.72, 3.33, 22.74], [2.19, 1.66, 24.64], [-0.74, 3.82, 26.54], [0.73, 2.15, 28.46], [0.74, 4.8, 3.36], [-0.72, 6.5, 5.24], [-0.72, 4.34, 7.14], [-2.19, 6.04, 9.02], [0.74, 3.89, 10.93], [-0.71, 5.64, 12.84], [-2.06, 7.25, 14.66], [0.69, 4.57, 17.04], [-2.21, 6.69, 18.95], [-0.76, 5.01, 20.84], [-0.75, 7.18, 22.74], [0.72, 5.5, 24.64], [-2.21, 7.67, 26.54], [-0.74, 6.0, 28.46], [-0.73, 8.65, 3.36], [-2.19, 10.34, 5.24], [-2.19, 8.19, 7.14], [-3.65, 9.88, 9.04], [-0.7, 7.73, 10.94], [-2.11, 9.39, 12.88], [-3.8, 11.06, 14.62], [-0.75, 8.45, 17.04], [-3.7, 10.54, 18.94], [-2.22, 8.86, 20.84], [-2.22, 11.02, 22.74], [-0.75, 9.35, 24.64], [-3.68, 11.52, 26.54], [-2.21, 9.85, 28.46], [3.68, 4.8, 3.36], [2.21, 6.5, 5.24], [2.22, 4.34, 7.14], [0.76, 6.04, 9.03], [3.7, 3.87, 10.95], [2.2, 5.54, 12.86], [0.79, 7.34, 14.66], [3.62, 4.55, 17.02], [0.7, 6.69, 18.95], [2.17, 5.0, 20.84], [2.18, 7.18, 22.75], [3.66, 5.5, 24.64], [0.73, 7.67, 26.54], [2.2, 6.0, 28.46], [2.21, 8.65, 3.36], [0.74, 10.34, 5.24], [0.75, 8.19, 7.14], [-0.71, 9.88, 9.04], [2.24, 7.73, 10.96], [0.78, 9.4, 12.88], [-0.76, 11.15, 14.66], [2.17, 8.42, 17.08], [-0.76, 10.54, 18.94], [0.71, 8.86, 20.84], [0.72, 11.02, 22.74], [2.19, 9.35, 24.64], [-0.74, 11.52, 26.54], [0.73, 9.85, 28.46], [0.74, 12.49, 3.36], [-0.73, 14.19, 5.24], [-0.72, 12.04, 7.14], [-2.19, 13.72, 9.05], [0.74, 11.57, 10.95], [-0.74, 13.22, 12.9], [-2.43, 14.8, 14.65], [0.71, 12.24, 17.03], [-2.24, 14.36, 18.98], [-0.76, 12.69, 20.84], [-0.75, 14.87, 22.75], [0.72, 13.19, 24.64], [-2.21, 15.36, 26.54], [-0.74, 13.69, 28.46], [5.14, 8.65, 3.36], [3.68, 10.34, 5.24], [3.68, 8.19, 7.14], [2.22, 9.88, 9.04], [5.17, 7.72, 10.97], [3.67, 9.51, 12.79], [2.21, 11.16, 14.66], [5.1, 8.38, 17.2], [2.17, 10.54, 18.95], [3.65, 8.85, 20.86], [3.66, 11.02, 22.74], [5.13, 9.35, 24.64], [2.19, 11.52, 26.54], [3.67, 9.85, 28.46], [3.68, 12.49, 3.36], [2.21, 14.19, 5.24], [2.21, 12.04, 7.14], [0.74, 13.72, 9.04], [3.63, 11.59, 10.87], [2.22, 13.24, 12.84], [1.03, 14.76, 14.68], [3.64, 12.28, 17.06], [0.73, 14.37, 18.99], [2.19, 12.7, 20.84], [2.19, 14.87, 22.75], [3.66, 13.19, 24.64], [0.73, 15.36, 26.54], [2.2, 13.69, 28.46], [0.74, 2.6, 3.01], [0.74, 0.45, 4.92], [-0.72, 2.14, 6.82], [0.75, 3.83, 8.72], [0.77, 1.66, 10.6], [-0.87, 3.57, 12.43], [2.44, 1.05, 14.54], [-0.82, 2.85, 16.73], [0.71, 1.2, 18.64], [0.71, 3.36, 20.53], [2.19, 1.69, 22.43], [0.72, 0.01, 24.32], [0.72, 2.19, 26.22], [2.2, 0.5, 28.12], [-0.73, 6.44, 3.01], [-0.73, 4.29, 4.92], [-2.19, 5.99, 6.81], [-0.71, 7.68, 8.71], [-0.71, 5.55, 10.59], [-2.15, 7.21, 12.52], [0.72, 5.1, 14.51], [-2.15, 6.75, 16.71], [-0.76, 5.05, 18.6], [-0.76, 7.21, 20.52], [0.71, 5.53, 22.43], [-0.75, 3.86, 24.33], [-0.74, 6.03, 26.22], [0.73, 4.35, 28.12], [-2.2, 10.29, 3.01], [-2.19, 8.14, 4.92], [-3.66, 9.83, 6.82], [-2.19, 11.52, 8.73], [-2.16, 9.35, 10.62], [-3.63, 11.02, 12.5], [-0.64, 8.85, 14.51], [-3.76, 10.56, 16.68], [-2.22, 8.91, 18.6], [-2.23, 11.06, 20.52], [-0.75, 9.38, 22.42], [-2.22, 7.71, 24.32], [-2.21, 9.88, 26.22], [-0.74, 8.19, 28.12], [2.21, 6.44, 3.01], [2.21, 4.29, 4.92], [0.75, 5.99, 6.82], [2.22, 7.68, 8.73], [2.22, 5.52, 10.63], [0.78, 7.22, 12.54], [3.6, 4.95, 14.5], [0.69, 6.75, 16.7], [2.16, 5.03, 18.61], [2.17, 7.21, 20.53], [3.65, 5.53, 22.43], [2.19, 3.86, 24.32], [2.19, 6.03, 26.22], [3.67, 4.35, 28.12], [0.74, 10.29, 3.01], [0.74, 8.14, 4.92], [-0.72, 9.83, 6.82], [0.74, 11.52, 8.72], [0.76, 9.36, 10.63], [-0.72, 11.04, 12.56], [2.28, 8.85, 14.46], [-0.79, 10.58, 16.68], [0.71, 8.9, 18.6], [0.71, 11.06, 20.52], [2.18, 9.38, 22.43], [0.72, 7.71, 24.32], [0.72, 9.88, 26.22], [2.2, 8.19, 28.12], [-0.73, 14.14, 3.01], [-0.73, 11.98, 4.92], [-2.19, 13.68, 6.83], [-0.72, 15.36, 8.73], [-0.72, 13.21, 10.65], [-2.16, 14.9, 12.56], [0.73, 12.65, 14.54], [-2.32, 14.36, 16.8], [-0.76, 12.72, 18.62], [-0.76, 14.9, 20.54], [0.72, 13.22, 22.43], [-0.75, 11.55, 24.32], [-0.74, 13.72, 26.22], [0.73, 12.04, 28.12], [3.67, 10.29, 3.01], [3.68, 8.14, 4.92], [2.21, 9.83, 6.82], [3.68, 11.52, 8.7], [3.69, 9.37, 10.64], [2.19, 11.06, 12.54], [5.17, 7.88, 15.2], [2.14, 10.56, 16.67], [3.63, 8.89, 18.64], [3.65, 11.06, 20.53], [5.12, 9.38, 22.43], [3.66, 7.7, 24.32], [3.66, 9.88, 26.22], [5.13, 8.19, 28.12], [2.21, 14.14, 3.01], [2.21, 11.98, 4.92], [0.74, 13.68, 6.82], [2.22, 15.36, 8.71], [2.21, 13.21, 10.61], [0.79, 14.86, 12.57], [3.6, 12.79, 14.5], [0.85, 14.35, 16.84], [2.2, 12.72, 18.62], [2.19, 14.9, 20.54], [3.66, 13.23, 22.43], [2.19, 11.55, 24.32], [2.19, 13.72, 26.22], [3.67, 12.04, 28.12], [0.13, 2.22, 14.2]]}, "run_times": ["search for forms and paths on the learned potential PET-MAD (257 atoms): 11,615 s on 16 vCPUs (Intel Xeon).", "r²SCAN relaxations of forms, paths and saddles in the DFT code, 11 runs (257 atoms): 66 to 266 s each on one H100.", "force constants on the learned potential PET-MAD, from which DFT's optimiser starts, 8 runs (257 atoms): 135 to 242 s each on 8 vCPUs (AMD EPYC, Intel Xeon).", "search for forms and paths on the learned potential PET-MAD, 13 runs (129 to 257 atoms): 35 to 3,572 s each on 8 vCPUs (AMD EPYC, Intel Xeon).", "r²SCAN single point, with a search for lower electronic states, in the DFT code, 24 runs (129 to 433 atoms): 39 to 234 s each on one H100.", "PBEsol stresses of the perfect crystal, for its lattice, in the DFT code (2 atoms): 7 s on 16 vCPUs (AMD EPYC).", "PBEsol single point, with a search for lower electronic states, in the DFT code, 5 runs (129 to 257 atoms): 26 to 55 s each on one H100.", "RPBE stresses of the perfect crystal, for its lattice, in the DFT code (2 atoms): 10 s on 16 vCPUs (AMD EPYC).", "RPBE single point, with a search for lower electronic states, in the DFT code, 5 runs (129 to 257 atoms): 26 to 57 s each on one H100.", "r²SCAN single point, with a search for lower electronic states, in the DFT code (256 atoms): 68 s on one H200.", "PBEsol single point, with a search for lower electronic states, in the DFT code (256 atoms): 47 s on one H200.", "RPBE single point, with a search for lower electronic states, in the DFT code (256 atoms): 43 s on one H200.", "r²SCAN relaxations of forms, paths and saddles in the DFT code, 14 runs (129 atoms): 922 to 8,210 s each on 8 vCPUs (AMD EPYC, AMD EPYC 9755).", "r²SCAN single point, with a search for lower electronic states, in the DFT code (128 atoms): 491 s on 16 vCPUs (AMD EPYC).", "PBEsol single point, with a search for lower electronic states, in the DFT code (128 atoms): 308 s on 16 vCPUs (AMD EPYC).", "RPBE single point, with a search for lower electronic states, in the DFT code (128 atoms): 261 s on 16 vCPUs (AMD EPYC).", "r²SCAN relaxation (129 atoms): 434 s on 8 vCPUs (AMD EPYC 9755).", "r²SCAN relaxation (433 atoms): 50 s on one H100."]}